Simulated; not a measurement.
{"formula": "LuH2", "space_group": "Fm-3m", "property": "formation and cohesive energy", "units": {"formation energy": "eV per atom", "cohesive energy": "eV per atom"}, "notes": ["The measured volume is a single paper's, mostly at room temperature, and other papers' can differ from it by 1 or 2%.", "These energies are for 0 K, without zero-point motion, and without spin–orbit coupling unless their method names it.", "The starting structure is a measured one from the Crystallography Open Database, with 3 atoms in the primitive cell.", "A method without structure_from relaxed the crystal itself. Its time sums all of its runs on this crystal, with any search of magnetic orders. A method with structure_from starts from that ground state, whose runs its time leaves out, and so does one with relaxed_again_from, which then relaxes the crystal by its own method. Runs on elements and free atoms, which many crystals share, are mostly left out too. Machines differ, so like runs' times can differ severalfold. K-points are counted before symmetry."], "calculated": {"the local density approximation": [{"method": "LDA", "program": "our DFT code", "notes": ["Its PAW files were made for PBE, and in tests two programs' LDA formation energies typically differed by 0.01 eV per atom, and by 0.02 in oxides."], "values": {"formation energy": -0.853}, "volume_above_measured_percent": -7.2, "vCPU_hours": 0.032, "longest_run": "Our DFT code, LDA relaxation (3 atoms, 19×19×19 k-mesh, 4 steps): 6 s on 4 vCPUs (Intel Xeon)"}], "GGAs": [{"method": "AM05", "program": "VASP 6.6.1", "notes": ["H₂ and N₂ may have been run in smaller boxes in this functional, which moves their energies by about 4 and 3 meV per atom."], "values": {"formation energy": -0.667}, "volume_above_measured_percent": -3.6}, {"method": "BLYP", "program": "our DFT code", "values": {"formation energy": -0.627}, "volume_above_measured_percent": 2.2, "vCPU_hours": 0.031, "longest_run": "Our DFT code, BLYP relaxation (3 atoms, 19×19×19 k-mesh, 4 steps): 6 s on 4 vCPUs (Intel Xeon)"}, {"method": "PBE", "program": "our DFT code", "values": {"formation energy": -0.657}, "volume_above_measured_percent": -0.8, "vCPU_hours": 0.033, "longest_run": "Our DFT code, PBE relaxation (3 atoms, 19×19×19 k-mesh, 4 steps): 7 s on 4 vCPUs (Intel Xeon)"}, {"method": "PBEsol", "program": "our DFT code", "values": {"formation energy": -0.748}, "volume_above_measured_percent": -4.4, "vCPU_hours": 0.032, "longest_run": "Our DFT code, PBEsol relaxation (3 atoms, 19×19×19 k-mesh, 4 steps): 6 s on 4 vCPUs (Intel Xeon)"}, {"method": "revPBE", "program": "our DFT code", "values": {"formation energy": -0.571}, "volume_above_measured_percent": 1.2, "vCPU_hours": 0.033, "longest_run": "Our DFT code, revPBE relaxation (3 atoms, 19×19×19 k-mesh, 4 steps): 6 s on 4 vCPUs (Intel Xeon)"}, {"method": "RPBE", "program": "our DFT code", "values": {"formation energy": -0.561}, "volume_above_measured_percent": 1.9, "vCPU_hours": 0.032, "longest_run": "Our DFT code, RPBE relaxation (3 atoms, 19×19×19 k-mesh, 4 steps): 6 s on 4 vCPUs (Intel Xeon)"}], "GGAs with dispersion forces": [{"method": "BEEF-vdW", "program": "VASP 6.6.1", "values": {"formation energy": -0.582}, "volume_above_measured_percent": 0.3}, {"method": "optB86b-vdW", "program": "VASP 6.6.1", "values": {"formation energy": -0.714}, "volume_above_measured_percent": -2.5}, {"method": "optB88-vdW", "program": "VASP 6.6.1", "values": {"formation energy": -0.722}, "volume_above_measured_percent": -1.6}, {"method": "PBE+D3", "program": "our DFT code", "values": {"formation energy": -0.729}, "volume_above_measured_percent": -4.1, "vCPU_hours": 0.032, "longest_run": "Our DFT code, PBE+D3 relaxation (3 atoms, 11×11×11 k-mesh, 5 steps): 5 s on 4 vCPUs (Intel Xeon)"}, {"method": "rev-vdW-DF2", "program": "VASP 6.6.1", "values": {"formation energy": -0.702}, "volume_above_measured_percent": -2.3}, {"method": "revPBE+D3", "program": "our DFT code", "values": {"formation energy": -0.718}, "volume_above_measured_percent": -5.2, "vCPU_hours": 0.034, "longest_run": "Our DFT code, revPBE+D3 relaxation (3 atoms, 19×19×19 k-mesh, 4 steps): 6 s on 4 vCPUs (Intel Xeon)"}, {"method": "rVV10", "program": "VASP 6.6.1", "values": {"formation energy": -0.68}, "volume_above_measured_percent": 0.4}, {"method": "vdW-DF-cx", "program": "VASP 6.6.1", "values": {"formation energy": -0.712}, "volume_above_measured_percent": -3.5}, {"method": "vdW-DF2", "program": "VASP 6.6.1", "values": {"formation energy": -0.646}, "volume_above_measured_percent": 4.7}, {"method": "vdW-DF3-opt2", "program": "VASP 6.6.1", "values": {"formation energy": -0.723}, "volume_above_measured_percent": -2.7}], "meta-GGAs": [{"method": "LAK", "program": "VASP 6.6.1", "notes": ["Its formation energy is from hcp Lu (space group P6_3/mmc, ferromagnetic in LAK, unlike the real metal) and H₂ molecules."], "values": {"formation energy": -0.713}, "volume_above_measured_percent": 0.6}, {"method": "MS2", "program": "VASP 6.6.1", "values": {"formation energy": -0.763}, "volume_above_measured_percent": -2.8}, {"method": "OFR2", "program": "VASP 6.6.1", "notes": ["In our tests this functional took one or more elements, which it isn't run on, to energies that seem too low by over 0.1 eV per atom. A compound could do the same."], "values": {"formation energy": -0.744}, "volume_above_measured_percent": -4.1}, {"method": "r²SCAN", "program": "our DFT code", "notes": ["Its formation energy is from hcp Lu (space group P6_3/mmc, ferromagnetic in r²SCAN, unlike the real metal; the moments lower it by about 25 meV per atom) and H₂ molecules."], "values": {"formation energy": -0.758, "cohesive energy": 3.76}, "volume_above_measured_percent": -2.4, "vCPU_hours": 0.037, "longest_run": "Our DFT code, r²SCAN relaxation (3 atoms, 19×19×19 k-mesh, 5 steps): 9 s on 4 vCPUs (Intel Xeon)"}, {"method": "r²SCAN", "program": "VASP 6.6.1", "notes": ["Its formation energy is from hcp Lu (space group P6_3/mmc, ferromagnetic in r²SCAN, unlike the real metal; the moments lower it by about 25 meV per atom) and H₂ molecules."], "values": {"formation energy": -0.754, "cohesive energy": 3.74}, "volume_above_measured_percent": -1.7}, {"method": "r²SCAN+D3", "program": "our DFT code", "notes": ["Its formation energy is from hcp Lu (space group P6_3/mmc, ferromagnetic in r²SCAN+D3, unlike the real metal; the moments lower it by about 25 meV per atom) and H₂ molecules."], "values": {"formation energy": -0.795}, "volume_above_measured_percent": -3.8, "vCPU_hours": 0.037, "longest_run": "Our DFT code, r²SCAN+D3 relaxation (3 atoms, 19×19×19 k-mesh, 4 steps): 7 s on 4 vCPUs (Intel Xeon)"}, {"method": "r²SCAN+D4", "program": "our DFT code", "notes": ["Its formation energy is from hcp Lu (space group P6_3/mmc, ferromagnetic in r²SCAN+D4, unlike the real metal; the moments lower it by about 25 meV per atom) and H₂ molecules."], "values": {"formation energy": -0.821}, "volume_above_measured_percent": -3.9, "vCPU_hours": 0.036, "longest_run": "Our DFT code, r²SCAN+D4 relaxation (3 atoms, 19×19×19 k-mesh, 4 steps): 7 s on 4 vCPUs (Intel Xeon)"}, {"method": "r²SCAN+rVV10", "program": "our DFT code", "notes": ["Its formation energy is from hcp Lu (space group P6_3/mmc, ferromagnetic in r²SCAN+rVV10, unlike the real metal; the moments lower it by about 25 meV per atom) and H₂ molecules."], "values": {"formation energy": -0.786, "cohesive energy": 3.87}, "volume_above_measured_percent": -3.3, "vCPU_hours": 0.038, "longest_run": "Our DFT code, r²SCAN+rVV10 relaxation (3 atoms, 19×19×19 k-mesh, 5 steps): 8 s on 4 vCPUs (Intel Xeon)"}, {"method": "SCAN", "program": "VASP 6.6.1", "notes": ["Its formation energy is from hcp Lu (space group P6_3/mmc, ferromagnetic in SCAN, unlike the real metal) and H₂ molecules."], "values": {"formation energy": -0.755}, "volume_above_measured_percent": -3.8}], "hybrid functionals": [{"method": "B3LYP", "program": "our DFT code", "values": {"formation energy": -0.711}, "volume_above_measured_percent": 1.5, "vCPU_hours": 0.26, "longest_run": "Our DFT code, B3LYP relaxation (3 atoms, 9×9×9 k-mesh, 5 steps): 50 s on 16 vCPUs (AMD EPYC)", "notes_on_the_results": {"notes": ["Its formation energy is from hcp Lu (space group P6_3/mmc, ferromagnetic in the lowest state that our search found in B3LYP, unlike the real metal) and H₂ molecules."]}}, {"method": "HSE06", "program": "our DFT code", "notes": ["Its formation energy is from hcp Lu (space group P6_3/mmc, ferromagnetic in the lowest state that our search found in HSE06, unlike the real metal; the moments lower it by about 45 meV per atom) and H₂ molecules."], "values": {"formation energy": -0.724}, "volume_above_measured_percent": -0.4, "vCPU_hours": 0.21, "longest_run": "Our DFT code, HSE06 relaxation (3 atoms, 9×9×9 k-mesh, 4 steps): 38 s on 16 vCPUs (AMD EPYC)"}, {"method": "HSE06+D3", "program": "our DFT code", "values": {"formation energy": -0.8}, "volume_above_measured_percent": -4.6, "vCPU_hours": 0.16, "longest_run": "Our DFT code, HSE06+D3 relaxation (3 atoms, 9×9×9 k-mesh, 4 steps): 27 s on 16 vCPUs (AMD EPYC)", "notes_on_the_results": {"notes": ["Its formation energy is from hcp Lu (space group P6_3/mmc, ferromagnetic in the lowest state that our search found in HSE06+D3, unlike the real metal; the moments lower it by about 45 meV per atom) and H₂ molecules."]}}, {"method": "HSEsol", "program": "our DFT code", "notes": ["Its formation energy is from hcp Lu (space group P6_3/mmc, ferromagnetic in the lowest state that our search found in HSEsol, unlike the real metal) and H₂ molecules."], "values": {"formation energy": -0.799}, "volume_above_measured_percent": -3.0, "vCPU_hours": 0.2, "longest_run": "Our DFT code, HSEsol relaxation (3 atoms, 9×9×9 k-mesh, 4 steps): 36 s on 16 vCPUs (AMD EPYC)"}, {"method": "PBE0", "program": "our DFT code", "notes": ["Its formation energy is from hcp Lu (space group P6_3/mmc, ferromagnetic in the lowest state that our search found in PBE0, unlike the real metal) and H₂ molecules."], "values": {"formation energy": -0.722}, "volume_above_measured_percent": -0.5, "vCPU_hours": 0.24, "longest_run": "Our DFT code, PBE0 relaxation (3 atoms, 9×9×9 k-mesh, 4 steps): 45 s on 16 vCPUs (Intel Xeon)"}, {"method": "r²SCAN0", "program": "our DFT code", "values": {"formation energy": -0.776}, "volume_above_measured_percent": -1.4, "vCPU_hours": 0.24, "longest_run": "Our DFT code, r²SCAN0 relaxation (3 atoms, 9×9×9 k-mesh, 4 steps): 45 s on 16 vCPUs (AMD EPYC)", "notes_on_the_results": {"notes": ["Its formation energy is from hcp Lu (space group P6_3/mmc, ferromagnetic in the lowest state that our search found in r²SCAN0, unlike the real metal) and H₂ molecules."]}}, {"method": "r²SCANh", "program": "our DFT code", "values": {"formation energy": -0.766}, "volume_above_measured_percent": -1.9, "vCPU_hours": 0.17, "longest_run": "Our DFT code, r²SCANh relaxation (3 atoms, 9×9×9 k-mesh, 4 steps): 29 s on 16 vCPUs (AMD EPYC)", "notes_on_the_results": {"notes": ["Its formation energy is from hcp Lu (space group P6_3/mmc, ferromagnetic in the lowest state that our search found in r²SCANh, unlike the real metal) and H₂ molecules."]}}]}, "without_a_value": [{"methods": ["revTPSS in VASP"], "why": "Our set-up doesn't run it."}]}